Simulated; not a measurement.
{"formula": "Mg7In4", "space_group": "P-6m2", "property": "plasma frequency and Fermi velocity", "method": {"name": "r²SCAN", "program": "The DFT code and BoltzTraP2 26.3.1", "known_error": "In our tests on 28 metals, its plasma frequencies missed the measured ones by 13% in the median and were mostly too high, most of all in the magnets Fe and FeSn, at 1.7 and 2.6 times the measured."}, "notes": ["BoltzTraP2 interpolated the bands from 3120 irreducible k-points. The sums over the Fermi surface are at 300 K, without spin–orbit coupling. The plasma frequency is Drude's, unscreened. All electrons are taken to have one mean free path λ, which isn't calculated. Correlations that make electrons heavier are left out."], "values": {"plasma_frequency_eV": 5.25, "rms_fermi_velocity_1e5_m_per_s": 9.24, "resistivity_times_mean_free_path_1e-16_ohm_m2": 18.1, "lowest_plasma_frequency_eV": 3.92, "highest_plasma_frequency_eV": 7.22, "resistivity_times_mean_free_path_along_best_axis_1e-16_ohm_m2": 11.1, "resistivity_times_mean_free_path_along_worst_axis_1e-16_ohm_m2": 26.3}, "structure": {"cell": {"a": 9.409, "c": 3.357}, "sites": [["Mg", "1a", 0, 0, 0], ["Mg", "3j", 0.5247, 0.4753, 0], ["Mg", "3k", 0.1846, 0.8154, 0.5], ["In", "1c", "1/3", "2/3", 0], ["In", "3k", 0.8317, 0.1683, 0.5]], "relaxed_in": "r²SCAN", "starting_structure": "a calculated one from the Alexandria database"}, "ground_state": {"method": "r²SCAN", "program": "dft", "energy_above_hull_meV_per_atom": 11, "magnetic_order": "none"}, "notes_on_the_results": {"notes": ["The plasma frequency is 3.92 eV in the ab plane and 7.22 along c, with a root mean square of 5.25. On their own k-mesh, these sums have 0.29 states per eV and atom at the Fermi level.", "The resistivity times λ is 26.3 × 10⁻¹⁶ Ω m² in the ab plane and 11.1 along c, with a harmonic mean of 18.1."]}, "run_times": {"this_property": ["r²SCAN single point with band energies (11 atoms, 300 k-points, bands at 40 k-points): 29 s on 4 vCPUs (AMD EPYC).", "r²SCAN single point with band energies, 11 runs (11 atoms, 300 k-points): from 12 s (bands at 88 k-points) to 70 s (bands at 1,560 k-points) on 16 vCPUs (AMD EPYC), summing to 5.8 min.", "BoltzTraP2, band interpolation and Boltzmann transport, 6 runs (11 atoms, 6 bands): from 9 s (40 irreducible k-points) to 93 s (3,120 irreducible k-points) on 4 vCPUs (Intel Xeon), summing to 2.9 min.", "Together these used 1.8 vCPU-hours."]}}